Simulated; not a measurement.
{"formula": "ZnAu2F8", "space_group": "P4/mcc", "property": "refractive index and optical absorption", "method": {"name": "r²SCAN by independent particles, moved to HSE06's gap, without excitons, local fields, phonons or spin–orbit coupling", "program": "dft", "known_error": "In our tests on 54 crystals with direct gaps over 1.2 eV, it missed the refractive index measured below the gap by 3% on average, while Abbe numbers were about a quarter too high, and absorption near the edge was often only half the measured."}, "notes": ["If p, d or f levels of Au form a band edge, spin–orbit coupling mixes them, which can brighten a weak or forbidden transition, though not one that parity forbids, and can shrink the spread between polarisations.", "If this gap lies between the filled and the empty d levels of Au, excitations within that shell can absorb light far below it.", "The onsets share the error of HSE06's gap. In our one test on a compound with trivalent Cu, Ag or Au, the mixed-valent AgO, HSE06's gap was a few tenths of an eV narrower than the measured one, though it often overstates other metals' gaps between d levels.", "The remaining notes are on the crystal's structure and ground state.", "In our tests on compounds of Rh, Ir, Pd, Pt or Au with oxygen or a halogen, the gap in r²SCAN was typically 30 to 50% narrower than HSE06's, which may itself be too wide."], "caution": "Some of these results are doubtful; see the notes after them.", "structure": {"cell": {"a": 5.623, "c": 9.868}, "sites": [["Zn", "2a", 0, 0, 0.25], ["Au", "4e", 0, 0.5, 0], ["F", "16n", 0.1415, 0.2954, 0.1359]], "relaxed_in": "r²SCAN", "starting_structure": "a guess, made by putting other elements into another crystal's structure, and relaxing or resizing it with learned potentials"}, "values": {"refractive_index_at_long_wavelengths": 1.7, "electronic_permittivity": 2.9, "refractive_index_at_589_nm": 1.73, "refractive_index_at_589_nm_by_polarisation": {"across c": 1.69, "along c": 1.81}, "birefringence_at_long_wavelengths": 0.108, "birefringence_at_589_nm": 0.119, "abbe_number": 33, "onset_of_direct_absorption_at_1_per_μm_eV": 4.32, "onset_above_band_gap_eV": 0.58, "onset_of_direct_absorption_at_10_per_μm_eV": 5.95, "direct_absorption_at_589_nm_per_μm": 0, "efficiency_of_an_ideal_solar_cell_0.5_μm_thick_by_direct_absorption_percent": 0.0}, "ground_state": {"method": "r²SCAN", "program": "dft", "energy_above_hull_meV_per_atom": 24, "magnetic_order": "none"}, "notes_on_the_results": {"notes": ["Every transition is moved up by 1.59 eV, which makes the least direct gap 3.74 eV, as in HSE06. That is also its band gap.", "The transition across r²SCAN's least direct gap, at M, is forbidden or nearly so: its Kane energy 2|p|²/m is under 0.01 eV. The first transition at that point whose mean Kane energy is 1 eV or more lies 2.75 eV higher.", "Direct absorption that is under 1 per μm, but can still matter in a thick piece, begins at the least direct gap of 3.74 eV.", "Some polarisation reaches 1 per μm at 4.27 eV, and at 4.47 eV all of them do, a spread of 0.20 eV. By axis, it is first reached at 4.47 eV across c and 4.27 eV along c.", "Up to 11 eV, the mean ε₂, smoothed by 0.1 eV, has peaks of 0.49 at 5.0 eV, 4.6 at 7.2 eV and 1.7 at 9.3 eV.", "Spin–orbit coupling, which is left out, narrows the least direct gap by 0.05 eV, and may move the onsets by as much.", "In hindsight, the test on AgO probably shows no error of HSE06's.", "The remaining notes are on the crystal's structure and ground state.", "The crystal lies 24 meV per atom above another structure of this formula, a measured one (COD 1510406) in space group P2_1/c."]}, "run_times": {"this_property": ["HSE06 single point (22 atoms, 32 k-points): 14 s on 16 vCPUs (AMD EPYC).", "r²SCAN single point with independent-particle optics (22 atoms, 75 k-points, 173 bands, k·p interpolation between the k-points): 58 s on 4 vCPUs (Intel Xeon).", "r²SCAN single point with independent-particle optics (22 atoms, 75 k-points, 1 k-point for the optics, 32 empty bands): 17 s on 4 vCPUs (Intel Xeon).", "Together these used 8.7 vCPU-minutes."]}}